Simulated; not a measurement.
{"series": "Crystals of Al and Co", "what_changes": "the composition, and with it the structure", "about": "These values are gathered from the members' own records, and the series may have further members that aren't given here. A pair of members is compared in the methods that have both. The methods disagree on it if two put it in opposite orders, each by more than any stated margin, and it's otherwise too close to tell if one is within that margin. Signs are counted likewise. A percentage is null where the mean size is within the margin. Agreement between methods doesn't show that they're right.", "quantities": [{"quantity": "the static energy of formation from the elements, in eV an atom", "methods_and_checks": ["Plane-wave PAW DFT, with no Hubbard U or spin–orbit coupling. rev-vdW-DF2 made the structures, and the other functionals are single points on those. Each energy had a search for lower electronic states, and is extrapolated to no smearing. optB88-vdW is close kin to rev-vdW-DF2, so their agreement shows little, and RPBE has no dispersion, which leaves layered and molecular crystals strained or unbound. Against 26 measured enthalpies of formation of silicides and aluminides, the mean absolute error was 0.032 eV an atom (5.9% of the mean size) in rev-vdW-DF2, 0.046 (8.6%) in r²SCAN+rVV10, 0.049 (9.1%) in optB88-vdW and 0.026 (4.8%) in RPBE. In rev-vdW-DF2, 226 differences between them of over 0.1 eV an atom (0.29 on average) were 15% off, and 100% had the right sign. So rev-vdW-DF2 met our pass mark (0.07 eV an atom and 15%, with differences under 50% off and 85% right in sign). Other solids weren't checked."], "members": [{"member": "Co2Al9 in P2_1/c (14)", "rev-vdW-DF2": -0.336, "r²SCAN+rVV10": -0.283, "optB88-vdW": -0.352, "RPBE": -0.311}, {"member": "Co2Al5 in P6_3/mmc (194)", "rev-vdW-DF2": -0.462, "r²SCAN+rVV10": -0.41, "optB88-vdW": -0.474, "RPBE": -0.433}, {"member": "CoAl in Pm-3m (221)", "rev-vdW-DF2": -0.607, "r²SCAN+rVV10": -0.536, "optB88-vdW": -0.612, "RPBE": -0.559}], "agreement": {"margin": 0.01, "all methods": {"on_each_member's_sign": {"agree": 3, "disagree": 0}, "on_each_pair's_order": {"agree": 3, "disagree": 0}}, "r²SCAN+rVV10 against rev-vdW-DF2": {"on_each_member's_sign": {"agree": 3, "disagree": 0}, "on_each_pair's_order": {"agree": 3, "disagree": 0}, "mean_difference": 0.0587, "mean_absolute_difference_as_percent_of_the_mean_size": 12.5, "mean_absolute_difference_in_changes_between_members_as_percent_of_their_mean_size": 7.0}, "optB88-vdW against rev-vdW-DF2": {"on_each_member's_sign": {"agree": 3, "disagree": 0}, "on_each_pair's_order": {"agree": 3, "disagree": 0}, "mean_difference": -0.011, "mean_absolute_difference_as_percent_of_the_mean_size": 2.3, "mean_absolute_difference_in_changes_between_members_as_percent_of_their_mean_size": 4.1}, "RPBE against rev-vdW-DF2": {"on_each_member's_sign": {"agree": 3, "disagree": 0}, "on_each_pair's_order": {"agree": 3, "disagree": 0}, "mean_difference": 0.034, "mean_absolute_difference_as_percent_of_the_mean_size": 7.3, "mean_absolute_difference_in_changes_between_members_as_percent_of_their_mean_size": 8.5}}}]}